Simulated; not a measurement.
{"material": "amorphous SiO₂/largely crystalline HfO₂ with an oxide layer of 50% Gd and 50% P", "family": "dipole layers between amorphous silica and largely crystalline hafnia", "design": {"dopant": "P", "codopant": "Gd", "share": 50}, "added_cations_1e14_per_cm2": {"Gd": 3.63, "P": 3.63}, "method": "Learned potentials made this structure. NEP89 quenched the two films, and PET-MAD relaxed them, and then, with every mass set to 25 u, melted the middle of the stack at 5000 K, held it at 3200 K for 4.5 ps, cooled it to 1400 K in 9 ps and then to 100 K, and relaxed it. r²SCAN in VASP at 420 eV (PAW, Γ point, dipole correction) then relaxed it for up to 12 steps, towards 0.12 eV/Å. Atoms tagged 0 stayed where the potentials put them, and those tagged 2 moved as one body. A threshold shift is the vacuum step of a blank, which is the same stack with a layer of HfO₂, less this stack's. The learned potential is poor for open 4f shells, so it melted Y in place of Gd, and only the DFT relaxation tells the two apart. There Gd is trivalent, with its 4f electrons held in the core, so their levels are left out of the gap. In trials with P alone, no chain of bonds joined the silica to the hafnia in 3 of 16 cells. The shift of such a cell is that of two separate faces with the oxide between them, and not of a bonded gate stack. Our DFT code has no PAW file of Eu, Gd or Yb with 4f in the core, so VASP calculated these cells. The undoped ones are our DFT code's.", "check_against_measurements": "This method missed its check: for six elements, differences between mean shifts were 0.32 V off, where 0.25 was allowed and predicting no change gives 0.44. That supports a large change's direction, and not its size. The other quantities are unchecked. Measured with Gd alone, in other stacks: about −0.35 V from a cap of unknown dose, though +0.11 V without the gate's silicon overlayer (Caraveo-Frescas et al., Applied Physics Letters, 2012). No measured shift was compared for P.", "limits": "There is no silicon channel, gate metal or fixed charge, and the layer was put at the interface by hand. The potentials have no explicit long-range electrostatics. PET-MAD's energies favour large dipoles more than r²SCAN's do, so it probably exaggerates differences between layers. The slab's free faces can set its gap. The melt's height is fixed by an assumed volume for each oxide, which the added thickness mostly repeats.", "note": "This is one small glass. Its step scatters from glass to glass by 0.6 to 1.2 V, depending on the layer, so only the mean of many is a prediction. A state's shares are of its weight inside VASP's PAW spheres, and another division would give other shares.", "zero_of_the_shifts": "The blank only adds HfO₂ to HfO₂, which should shift nothing, yet its vacuum step lies 0.26 ± 0.05 V from that of the stack with no layer, for an unknown cause. So the zero of these shifts is unsure by about that much, and those from the blank were mostly more negative than the measured ones.", "threshold_shift_of_all_cells_V": {"mean": -0.364, "standard_error": 0.089, "cells": 127, "mean_from_the_stack_with_no_layer": -0.092}, "r2SCAN": {"vacuum_step_hafnia_less_silica_eV": -0.64, "slab_gap_eV": 4.305, "highest_filled_state_shares": {"Si": 0.0, "O": 0.94, "Hf": 0.06, "Gd": 0.0, "P": 0.0}, "lowest_empty_state_shares": {"Si": 0.0, "O": 0.13, "Hf": 0.87, "Gd": 0.01, "P": 0.0}, "threshold_shift_V": -1.201, "largest_force_left_eV_per_angstrom": 0.171, "dopants": {"Gd": {"effective_coordination_number": 4.95, "oxygen_bond_angstrom": 2.26, "share_of_its_oxygens_on_Si": 0.5, "share_of_its_oxygens_on_Hf": 0.33}, "P": {"effective_coordination_number": 3.91, "oxygen_bond_angstrom": 1.534, "share_of_its_oxygens_on_Si": 0.19, "share_of_its_oxygens_on_Hf": 0.5}}, "Si_O_Si_bridges": 42, "oxygens_on_one_Si": 11, "O_O_bonds": 0}, "structure_from_the_learned_potentials": {"cell_angstrom": [10.5, 10.5, 30.0], "elements": "Si O O O O Si Si O O O Si O Si O O Si Si O Si Si O O O O O O O Si O O Si O O O O O O O Si O Si Si O O Si O Si O O O O Si O O O O Si O O O Si O O Si O O Si O O Si Si Si O O O O Hf O O Hf Hf O O O O O Hf O O O O O Hf O O O Hf O O O O O O Hf O O Hf Hf Hf O O O O O Hf O O Hf Hf Hf O O Hf O O Hf O O O O Hf Hf O O Hf O Hf O Hf Hf O Hf Hf O O O Gd O P O O Gd O O P O O P Gd O O O O O O Gd O P", "tags": "111110100100100011010101010011010011110010011010100100100001111001011011112111211211121112121122212211112122121221111112222221212122112222122222111111111111111111111111", "positions_angstrom": [[5.767, 1.748, 13.342], [9.861, 1.513, 13.542], [2.69, 8.278, 10.192], [0.572, 8.748, 11.858], [4.695, 4.961, 14.83], [1.683, 9.349, 5.99], [9.128, 6.92, 9.684], [3.358, 4.165, 8.586], [4.925, 0.256, 5.748], [8.391, 7.949, 10.609], [9.61, 0.079, 6.175], [5.833, 0.377, 8.215], [3.9, 2.784, 11.498], [0.012, 7.313, 8.867], [5.95, 8.423, 5.419], [5.747, 9.278, 8.485], [8.723, 2.879, 9.821], [5.488, 2.509, 11.94], [7.364, 8.308, 6.263], [8.034, 4.835, 11.709], [2.105, 6.207, 7.834], [3.567, 4.31, 11.733], [8.967, 1.576, 5.997], [0.527, 3.515, 11.891], [4.511, 8.769, 7.539], [5.373, 8.736, 9.954], [7.072, 8.589, 7.846], [4.584, 9.181, 5.945], [9.13, 1.92, 11.068], [3.051, 1.894, 12.6], [1.116, 0.447, 8.296], [8.688, 3.853, 12.808], [8.209, 4.13, 6.687], [3.106, 8.949, 5.267], [1.832, 7.018, 13.458], [4.633, 7.451, 12.031], [7.631, 3.946, 10.408], [8.347, 9.764, 13.591], [8.014, 2.541, 6.919], [8.266, 6.064, 8.587], [0.598, 7.989, 13.313], [0.682, 6.831, 7.462], [0.907, 7.991, 6.384], [5.062, 0.276, 13.197], [8.558, 0.734, 14.17], [1.533, 2.036, 8.281], [9.732, 2.654, 12.428], [8.243, 2.182, 8.491], [1.537, 5.376, 10.282], [2.145, 10.183, 7.302], [6.48, 2.259, 6.511], [1.757, 9.358, 10.926], [10.131, 0.107, 7.732], [10.202, 5.732, 6.806], [7.066, 5.896, 12.287], [7.892, 6.78, 6.094], [8.597, 5.654, 7.038], [3.987, 2.076, 7.321], [8.492, 9.428, 5.855], [9.517, 5.657, 10.963], [3.441, 0.407, 13.06], [3.997, 6.298, 9.698], [10.093, 3.714, 9.439], [5.31, 1.259, 6.952], [0.48, 10.253, 5.296], [3.574, 2.127, 10.025], [3.064, 2.584, 8.519], [1.196, 10.405, 9.83], [7.284, 1.652, 13.796], [2.675, 5.5, 9.154], [4.198, 7.698, 10.502], [0.269, 4.524, 10.661], [4.919, 2.474, 14.538], [7.008, 7.459, 20.111], [1.949, 9.251, 22.919], [5.673, 9.973, 19.173], [7.77, 4.346, 17.501], [8.793, 0.384, 15.755], [8.948, 9.251, 22.917], [1.882, 1.502, 20.606], [0.394, 9.374, 19.282], [3.699, 8.924, 24.732], [3.75, 5.346, 20.956], [6.956, 7.862, 15.077], [1.072, 0.81, 18.715], [1.945, 1.278, 22.717], [2.073, 6.369, 20.484], [6.382, 3.589, 16.154], [3.52, 0.145, 21.023], [5.448, 3.999, 22.917], [0.071, 2.679, 20.762], [8.949, 4.003, 22.921], [5.386, 0.938, 20.604], [3.68, 0.72, 17.933], [3.698, 1.232, 24.672], [0.197, 6.484, 24.682], [3.7, 10.364, 23.201], [9.452, 8.2, 19.941], [7.199, 6.483, 24.677], [1.95, 4.002, 22.916], [8.9, 0.267, 19.017], [7.218, 5.059, 21.186], [2.128, 3.011, 19.242], [5.515, 4.178, 20.453], [0.201, 3.673, 24.731], [6.903, 2.44, 20.562], [5.448, 7.778, 24.307], [0.197, 10.366, 23.202], [8.618, 6.406, 20.592], [7.197, 3.673, 24.733], [0.365, 0.038, 21.026], [0.198, 8.926, 24.73], [8.946, 1.279, 22.721], [6.187, 4.361, 18.688], [7.499, 9.162, 19.397], [10.26, 9.462, 17.372], [2.108, 8.249, 19.582], [8.741, 1.654, 20.546], [9.852, 1.171, 17.351], [8.948, 7.779, 24.308], [8.95, 6.53, 22.723], [3.7, 6.482, 24.679], [5.448, 2.527, 24.307], [5.446, 1.278, 22.721], [0.198, 1.232, 24.674], [0.218, 4.101, 19.25], [7.196, 8.924, 24.732], [4.3, 2.576, 20.456], [5.446, 6.526, 22.724], [8.98, 5.251, 19.026], [8.948, 2.527, 24.307], [1.947, 7.78, 24.311], [9.014, 2.721, 18.638], [9.628, 5.13, 16.504], [0.199, 5.118, 23.208], [5.449, 9.249, 22.915], [3.699, 5.116, 23.206], [7.199, 1.231, 24.678], [2.542, 2.159, 17.487], [7.199, 5.114, 23.206], [1.947, 6.53, 22.726], [1.948, 2.527, 24.303], [7.2, 10.365, 23.204], [3.698, 3.673, 24.731], [7.084, 6.16, 16.878], [1.236, 0.836, 16.081], [7.509, 7.973, 12.627], [1.552, 5.533, 18.843], [4.992, 3.668, 15.561], [0.619, 3.182, 17.192], [7.524, 8.547, 17.354], [3.854, 9.133, 18.205], [2.814, 9.945, 11.987], [9.617, 7.482, 13.692], [1.803, 10.008, 15.497], [3.859, 3.36, 16.56], [5.141, 7.834, 16.938], [6.573, 7.551, 16.547], [9.112, 8.657, 15.633], [2.4, 9.077, 16.499], [9.048, 2.838, 16.063], [0.731, 9.263, 14.595], [0.577, 3.873, 14.73], [2.913, 0.004, 14.54], [7.337, 10.475, 21.075], [3.628, 5.874, 13.145], [0.234, 5.472, 21.024], [10.254, 3.85, 15.948]]}, "structure_after_r2SCAN": {"cell_angstrom": [10.5, 10.5, 30.0], "elements": "Si O O O O Si Si O O O Si O Si O O Si Si O Si Si O O O O O O O Si O O Si O O O O O O O Si O Si Si O O Si O Si O O O O Si O O O O Si O O O Si O O Si O O Si O O Si Si Si O O O O Hf O O Hf Hf O O O O O Hf O O O O O Hf O O O Hf O O O O O O Hf O O Hf Hf Hf O O O O O Hf O O Hf Hf Hf O O Hf O O Hf O O O O Hf Hf O O Hf O Hf O Hf Hf O Hf Hf O O O Gd O P O O Gd O O P O O P Gd O O O O O O Gd O P", "tags": "111110100100100011010101010011010011110010011010100100100001111001011011112111211211121112121122212211112122121221111112222221212122112222122222111111111111111111111111", "positions_angstrom": [[5.692, 1.689, 13.25], [9.792, 1.461, 13.472], [2.71, 8.311, 10.141], [0.484, 8.618, 11.71], [4.583, 4.844, 14.777], [1.683, 9.349, 5.99], [9.11, 6.937, 9.68], [3.358, 4.165, 8.586], [4.925, 0.256, 5.748], [8.302, 7.954, 10.551], [9.61, 0.079, 6.175], [5.833, 0.377, 8.215], [3.837, 2.764, 11.466], [0.012, 7.313, 8.867], [5.95, 8.423, 5.419], [5.747, 9.278, 8.485], [8.711, 2.908, 9.814], [5.42, 2.489, 11.873], [7.364, 8.308, 6.263], [8.01, 4.874, 11.695], [2.105, 6.207, 7.834], [3.498, 4.292, 11.675], [8.967, 1.576, 5.997], [0.502, 3.544, 11.872], [4.511, 8.769, 7.539], [5.399, 8.734, 9.964], [7.072, 8.589, 7.846], [4.584, 9.181, 5.945], [9.12, 1.96, 11.06], [2.979, 1.859, 12.542], [1.116, 0.447, 8.296], [8.651, 3.887, 12.795], [8.209, 4.13, 6.687], [3.106, 8.949, 5.267], [1.768, 6.996, 13.368], [4.652, 7.489, 12.012], [7.617, 3.978, 10.39], [8.23, 9.707, 13.411], [8.014, 2.541, 6.919], [8.266, 6.064, 8.587], [0.492, 7.925, 13.206], [0.682, 6.831, 7.462], [0.907, 7.991, 6.384], [4.985, 0.212, 13.073], [8.467, 0.664, 14.022], [1.533, 2.036, 8.281], [9.712, 2.689, 12.442], [8.243, 2.182, 8.491], [1.519, 5.403, 10.265], [2.145, 10.183, 7.302], [6.48, 2.259, 6.511], [1.69, 9.311, 10.886], [10.131, 0.107, 7.732], [10.202, 5.732, 6.806], [7.001, 5.921, 12.232], [7.892, 6.78, 6.094], [8.597, 5.654, 7.038], [3.987, 2.076, 7.321], [8.492, 9.428, 5.855], [9.495, 5.691, 10.952], [3.353, 0.373, 13.024], [4.001, 6.302, 9.703], [10.073, 3.757, 9.416], [5.31, 1.259, 6.952], [0.48, 10.253, 5.296], [3.552, 2.091, 10.0], [3.064, 2.584, 8.519], [1.176, 10.396, 9.815], [7.215, 1.616, 13.652], [2.675, 5.5, 9.154], [4.19, 7.712, 10.479], [0.247, 4.555, 10.649], [4.812, 2.358, 14.45], [6.788, 7.418, 19.936], [1.724, 9.169, 22.694], [5.502, 9.938, 18.962], [7.604, 4.299, 17.338], [8.626, 0.293, 15.605], [8.723, 9.169, 22.692], [1.626, 1.406, 20.417], [0.166, 9.288, 19.093], [3.475, 8.843, 24.506], [3.53, 5.266, 20.751], [6.674, 7.854, 14.902], [0.852, 0.734, 18.541], [1.72, 1.197, 22.492], [1.853, 6.278, 20.288], [6.232, 3.434, 16.075], [3.312, 0.078, 20.806], [5.223, 3.918, 22.692], [-0.162, 2.588, 20.578], [8.724, 3.921, 22.696], [5.17, 0.891, 20.386], [3.459, 0.634, 17.82], [3.473, 1.15, 24.447], [-0.028, 6.402, 24.457], [3.475, 10.282, 22.976], [9.234, 8.121, 19.746], [6.974, 6.401, 24.452], [1.725, 3.921, 22.691], [8.703, 0.193, 18.829], [7.011, 4.996, 20.976], [1.893, 2.926, 19.097], [5.314, 4.125, 20.246], [-0.024, 3.591, 24.506], [6.696, 2.38, 20.366], [5.223, 7.697, 24.082], [-0.027, 10.284, 22.977], [8.387, 6.353, 20.393], [6.972, 3.591, 24.508], [0.132, -0.052, 20.83], [-0.027, 8.845, 24.506], [8.721, 1.197, 22.496], [6.02, 4.371, 18.506], [7.3, 9.106, 19.207], [10.084, 9.375, 17.197], [1.847, 8.153, 19.421], [8.516, 1.581, 20.354], [9.663, 1.093, 17.188], [8.723, 7.697, 24.083], [8.725, 6.448, 22.498], [3.475, 6.401, 24.454], [5.223, 2.446, 24.082], [5.221, 1.196, 22.496], [-0.027, 1.151, 24.449], [0.004, 4.033, 19.089], [6.972, 8.842, 24.507], [4.127, 2.521, 20.181], [5.221, 6.444, 22.499], [8.779, 5.196, 18.847], [8.724, 2.446, 24.082], [1.723, 7.698, 24.086], [8.812, 2.66, 18.459], [9.484, 5.032, 16.369], [-0.026, 5.036, 22.983], [5.224, 9.168, 22.69], [3.474, 5.035, 22.981], [6.974, 1.15, 24.453], [2.339, 2.073, 17.362], [6.974, 5.033, 22.98], [1.722, 6.448, 22.501], [1.724, 2.446, 24.078], [6.975, 10.284, 22.979], [3.473, 3.592, 24.506], [6.929, 6.081, 16.609], [1.066, 0.763, 15.943], [7.067, 8.076, 12.406], [1.348, 5.439, 18.655], [4.852, 3.537, 15.482], [0.446, 3.087, 17.022], [7.31, 8.442, 17.193], [3.65, 9.016, 18.125], [2.662, 9.883, 12.024], [9.54, 7.4, 13.607], [1.671, 9.956, 15.368], [3.706, 3.221, 16.447], [4.937, 7.699, 16.811], [6.359, 7.47, 16.368], [8.93, 8.539, 15.452], [2.232, 8.999, 16.36], [8.892, 2.746, 15.887], [0.643, 9.252, 14.409], [0.394, 3.787, 14.569], [2.848, 0.0, 14.516], [7.124, 10.409, 20.867], [3.567, 5.854, 13.122], [0.024, 5.375, 20.82], [10.086, 3.754, 15.795]]}, "run_times": ["melt and quench of 2 cells with the learned potential PET-MAD, 64 runs (168 atoms): 2,026 to 5,715 s each on 4 vCPUs (AMD EPYC, Intel Xeon).", "r²SCAN relaxation in VASP, 127 runs (168 atoms): 1,042 to 12,945 s each on 16 vCPUs (AMD EPYC, Intel Xeon).", "HSE06 single point in VASP, 4 runs (168 atoms): 2,112 to 3,821 s each on 16 vCPUs (AMD EPYC)."]}